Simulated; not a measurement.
{"formula": "KHgF3", "space_group": "Pm-3m", "property": "Seebeck coefficient against doping and temperature", "of": {"carriers": "holes"}, "method": {"name": "Boltzmann equation at a constant relaxation time, on r²SCAN's bands with spin–orbit coupling", "program": "The DFT code and BoltzTraP2 26.3.1", "known_error": "In our tests on 18 doped crystals with gaps under 1 eV in r²SCAN, it missed 76 measured coefficients by 24 μV/K in the median, and nine in ten by under 100."}, "notes": ["BoltzTraP2 interpolated the bands from 172 k-points that symmetry leaves distinct, and misses further points near the edges by about 1 meV.", "Each mass is that of one parabolic band with as many holes and the same conductivity or Seebeck coefficient. Those are of the holes alone, and count the undoped crystal's own among them.", "While one sign of carrier conducts, the coefficient depends on how the relaxation time changes with energy, and not on its length. The second set of values has scattering in proportion to the density of states, which in doped crystals missed measurements by more, nearly always falling short, and sometimes had the wrong sign.", "Doping only moves the Fermi level in the static crystal's bands, which is crude at 10²¹ per cm³. Phonon drag and polarons are left out, and whether the crystal can be so doped or so heated isn't calculated.", "The remaining notes are on the crystal's structure and ground state.", "A real form can lie above another if it is made at high pressure or temperature. DFT can also misrank two forms, as r²SCAN puts rutile above anatase, and hcp Co above bcc.", "With spin–orbit coupling a gap in r²SCAN is usually too narrow, so it needn't be nearer the real one than the gap without."], "caution": "Some of these results are doubtful; see the notes after them.", "structure": {"cell": {"a": 4.518}, "sites": [["K", "1a", 0, 0, 0], ["Hg", "1b", 0.5, 0.5, 0.5], ["F", "3c", 0, 0.5, 0.5]], "relaxed_in": "r²SCAN", "starting_structure": "a calculated one from the Materials Project"}, "values": {"net_doping_per_cm3": [1e+18, 1e+19, 1e+20, 1e+21], "seebeck_coefficient_microvolt_per_K": {"300 K": [681, 482, 284, 92], "600 K": [737, 539, 341, 143], "900 K": [453, 566, 373, 175]}, "seebeck_coefficient_with_scattering_by_density_of_states_microvolt_per_K": {"300 K": [678, 480, 282, 93], "600 K": [725, 540, 342, 145], "900 K": [-444, 471, 374, 177]}, "conductivity_over_relaxation_time_1e18_per_ohm_m_s": {"300 K": [0.032, 0.32, 3.2, 31], "600 K": [0.031, 0.31, 3.1, 30], "900 K": [0.043, 0.3, 3.0, 29]}, "undoped_seebeck_coefficient_microvolt_per_K": {"600 K": -255, "900 K": -161}, "undoped_seebeck_coefficient_with_scattering_by_density_of_states_microvolt_per_K": {"600 K": -777, "900 K": -522}, "undoped_conductivity_over_relaxation_time_1e18_per_ohm_m_s": {"600 K": 0.0011, "900 K": 0.038}, "undoped_carriers_of_each_sign_per_cm3": {"600 K": 1e+16, "900 K": 3.8e+17}, "fermi_level_below_the_valence_band_top_eV": {"300 K": [-0.15, -0.09, -0.03, 0.07], "600 K": [-0.34, -0.22, -0.1, 0.06], "900 K": [-0.53, -0.36, -0.18, 0.03]}, "conductivity_mass_in_electron_masses": {"300 K": [0.89, 0.89, 0.89, 0.91], "600 K": [0.91, 0.91, 0.92, 0.93], "900 K": [0.94, 0.94, 0.94, 0.96]}, "seebeck_mass_in_electron_masses": {"300 K": [4.3, 4.3, 4.2, 3.3], "600 K": [3.3, 3.3, 3.3, 2.9], "900 K": [2.8, 2.8, 2.8, 2.6]}, "highest_power_factor_over_relaxation_time_1e10_W_per_m_K2_s": {"300 K": 34, "600 K": 64, "900 K": 90}, "doping_at_that_power_factor_per_cm3": {"300 K": 4e+20, "600 K": 7e+20, "900 K": 1e+21}, "seebeck_coefficient_at_that_power_factor_microvolt_per_K": {"300 K": 172, "600 K": 172, "900 K": 175}, "gap_of_these_bands_eV": 0.96}, "ground_state": {"method": "r²SCAN", "program": "dft", "energy_above_hull_meV_per_atom": 57, "magnetic_order": "none"}, "notes_on_the_results": {"notes": ["The undoped crystal's own electrons and holes change the coefficient by 10 μV/K or more up to 10¹⁸ per cm³ at 900 K, and the second set's often at heavier doping and lower temperature too. Those values hang on the gap, and on giving electrons and holes the same relaxation time. r²SCAN usually makes a gap too narrow. HSE06 gives these bands a gap of 2.16 eV.", "The bands have a gap of 0.96 eV, against a gap of 1.08 eV without spin–orbit coupling.", "Within 0.3 eV of their top, the valence bands have maxima at R (one valley, shared by 2 bands). Valleys with a barrier of under 15 meV between them count as one.", "The undoped values hang on the gap, and the coefficient above all on the assumption that electrons and holes have the same relaxation time. At 600 K they hold only for a perfect crystal, since a real one's defects can outnumber so few carriers. At 600 K the coefficient can be tens of μV/K off, since the sums count no state over 18 kT from the Fermi level. At 300 K the gap is too wide for the sums to give them.", "The highest power factor is sought among the dopings of 10¹⁷ to 10²¹ per cm³ that give the coefficient the carriers' own sign, and leave the Fermi level within 0.5 eV of the gap. At 900 K it is still rising at one of those limits.", "The remaining notes are on the crystal's structure and ground state.", "The crystal lies 57 meV per atom above another structure of this formula, one from Alexandria in space group Pmma.", "At its size, the gap in r²SCAN is typically 20 to 40% too narrow, by our tests, and can be under half the real one."]}, "run_times": {"this_property": ["r²SCAN+SOC single point with band energies (5 atoms, 5×5×5 k-mesh, bands at 28 k-points): 6 s on 4 vCPUs (AMD EPYC).", "r²SCAN+SOC single point with band energies, 2 runs (5 atoms, 5×5×5 k-mesh): 5 s (bands at 88 k-points) and 6 s (bands at 96 k-points) on 16 vCPUs.", "BoltzTraP2, band interpolation and Boltzmann transport (5 atoms, 3 bands, 172 irreducible k-points): 4 s on 4 vCPUs (Intel Xeon).", "BoltzTraP2, band interpolation and search for valleys (5 atoms, 3 bands, 172 irreducible k-points): 3 s on 4 vCPUs (Intel Xeon).", "Together these used 3.8 vCPU-minutes."]}}